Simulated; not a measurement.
{"formula": "Tb6IrBr10", "space_group": "P-1", "property": "Bader charges", "method": {"name": "r²SCAN+rVV10, with Bader's analysis of the density", "program": "our DFT code", "known_error": "In our tests on ten compounds of lanthanides with 4f in the core, our DFT code's charge on the lanthanide was 0.03 to 0.08 e higher than VASP's, and no other element's differed by more."}, "notes": ["Sites are numbered by element in the order of the structure's list, and are given only where an element's atoms differ by 0.05 e or more.", "A Bader charge is not an oxidation state: in a salt it's usually smaller, and in an alloy it also counts how the atoms share the space.", "Our own script averages the atoms' charges, and gives any maximum of the density on a bond between two like atoms of a non-metal or metalloid to those atoms.", "The values leave out spin–orbit coupling.", "The remaining notes are on the crystal's structure and ground state.", "Tb is calculated as trivalent, with its 4f electrons held in the core, so their moment and levels are left out. Its PAW file is pslibrary's, regenerated with an added f projector that was set by agreement with VASP.", "The ground state's values with spin–orbit coupling are our DFT code's without it, plus the changes that VASP finds in r²SCAN, since our DFT code can't add it with our PAW files that hold 4f electrons in the core.", "r²SCAN+rVV10 can choose the wrong magnetic order, or give one to a crystal that really has none."], "caution": "The crystal's structure or ground state is in some doubt; see the notes after the results.", "structure": {"cell": {"a": 7.26, "b": 9.02, "c": 9.124, "alpha": 108.94, "beta": 97.29, "gamma": 106.22}, "sites": [["Tb", "2i", 0.0259, 0.7, 0.9069], ["Tb", "2i", 0.1251, 0.0439, 0.7456], ["Tb", "2i", 0.3753, 0.144, 0.1849], ["Ir", "1a", 0, 0, 0], ["Br", "2i", 0.0902, 0.3714, 0.8217], ["Br", "2i", 0.1968, 0.7292, 0.6386], ["Br", "2i", 0.2676, 0.088, 0.4637], ["Br", "2i", 0.3681, 0.4695, 0.2784], ["Br", "2i", 0.4483, 0.8172, 0.0871]], "relaxed_in": "r²SCAN+rVV10", "starting_structure": "a calculated one from the Materials Project"}, "values": {"mean_charges_e": {"Tb": 1.73, "Ir": -2.95, "Br": -0.74}, "charges_of_unlike_sites_e": {"Br1": -0.75, "Br2": -0.74, "Br3": -0.75, "Br4": -0.7, "Br5": -0.77}, "mean_basin_volumes_Å3": {"Tb": 17.8, "Ir": 35.7, "Br": 38.0}}, "ground_state": {"method": "r²SCAN+rVV10", "program": "our DFT code", "energy_above_hull_meV_per_atom": 0, "magnetic_order_without_4f_moments": "ferromagnetic", "kind_of_order_is_decided_in_this_method": false}, "notes_on_the_results": {"notes": ["The remaining notes are on the crystal's structure and ground state.", "The magnetic order is undecided, since no order with opposed spins was tried.", "The ground state's band edges weren't searched for again with spin–orbit coupling, so its gap with that may be too wide.", "In r²SCAN+rVV10, a gap as narrow as this crystal's is often half the real one, or less."]}, "run_times": {"this_property": ["Our DFT code, r²SCAN+rVV10 single point with Bader charges (17 atoms, 80 k-points, spin-polarised): 98 s on 16 vCPUs (AMD EPYC)."]}}